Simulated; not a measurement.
{"formula": "Eu5Sn3H", "space_group": "I4/mcm", "property": "magnetic ground state among collinear orders", "method": {"name": "r²SCAN", "program": "dft", "known_error": "On compounds whose moments are Eu's in our tests, it told rightly whether a magnet has a net moment or is an antiferromagnet in 40 of 65, gave a net moment to 25 of the 51 antiferromagnets, and gave moments to all 6 that have no magnetic order. Its competing phases and elements may have used any of our builds. Put on one zero, their energies agreed within 0.13 meV per atom in nine of ten, but about one magnetic run in fifty ended in another state."}, "notes": ["The moments are spins alone, and a site's is that within a sphere whose radius is about 0.4 of its atom's shortest bond.", "A label such as Eu1 counts that element's sites, in the structure's order.", "The values with spin–orbit coupling rest on a further run, with no atom moved and the spins started along c. All the others leave it out.", "r²SCAN can make the volume of a compound of divalent Eu 5% too small.", "r²SCAN can choose the wrong magnetic order in a metal."], "caution": "Some of these results are doubtful; see the notes after them.", "values": {"magnetic_order": "antiferromagnetic", "kind_of_order_is_decided_in_this_method": true, "net_moment_μB_per_formula_unit": 0.0, "site_moments_μB": {"Eu1": [6.87, -6.87], "Eu2": [6.64, -6.64], "Sn1": [0.18, -0.18, 0.15, -0.15]}, "with_spin_orbit": {"sizes_of_spin_moments_μB": {"Eu": {"from": 6.6, "to": 6.83}, "Sn": {"from": 0.0, "to": 0.16}}}, "without_it_on_the_same_k_points": {"sizes_of_spin_moments_μB": {"Eu": {"from": 6.64, "to": 6.88}, "Sn": {"from": 0.0, "to": 0.17}}}, "list_of_orders": [{"order": "the ground state's order (spins opposed in none of the Eu2–Eu2 pairs at 3.62 Å, half of the Eu1–Eu2 pairs at 3.89 Å, none of the Eu2–Eu2 pairs at 3.91 Å and all at 4.58 Å)", "energy_meV_per_magnetic_atom": -7.6}, {"order": "spins opposed in none of the Eu2–Eu2 pairs at 3.62 Å, half of the Eu1–Eu2 pairs at 3.89 Å, all of the Eu2–Eu2 pairs at 3.91 Å and none at 4.58 Å", "energy_meV_per_magnetic_atom": -3.1}, {"order": "spins opposed in none of the Eu2–Eu2 pairs at 3.62 Å, half of the Eu1–Eu2 pairs at 3.89 Å, none of the Eu2–Eu2 pairs at 3.91 Å and none at 4.58 Å", "energy_meV_per_magnetic_atom": -1.5}, {"order": "parallel spins", "energy_meV_per_magnetic_atom": 0}, {"order": "spins opposed in all of the Eu2–Eu2 pairs at 3.62 Å, half of the Eu1–Eu2 pairs at 3.89 Å, none of the Eu2–Eu2 pairs at 3.91 Å and all at 4.58 Å", "energy_meV_per_magnetic_atom": 2.1}]}, "structure": {"cell": {"a": 8.41, "c": 15.192}, "sites": [["Eu", "4c", 0, 0, 0], ["Eu", "16l", 0.1644, 0.6644, 0.1519], ["Sn", "4a", 0, 0, 0.25], ["Sn", "8h", 0.3766, 0.8766, 0], ["H", "4b", 0, 0.5, 0.25]], "relaxed_in": "r²SCAN", "starting_structure": "a calculated one from the Materials Project"}, "ground_state": {"method": "r²SCAN", "program": "dft", "energy_above_hull_meV_per_atom": 0}, "notes_on_the_results": {"notes": ["By their coarse meshes of k-points, the list's energies can be several meV off.", "Spins are parallel out to 3.61 Å, and opposed in half of the Eu1–Eu2 pairs at 3.90 Å and in none of the Eu2–Eu2 pairs at 3.91 Å.", "This is the lowest state found from 63 collinear starts. The list's distances and energies, per Eu, are from rougher runs with fewer k-points, on the structure relaxed from parallel spins. With the two compared states relaxed and with the full k-points, this state lies 8.4 meV per Eu below parallel spins. The list leaves out further states, from −1.2 up.", "In its magnetic order, a distortion shifts atoms by up to 0.06 Å, which is averaged out in the structure that is given.", "r²SCAN puts europium's filled 4f states too high, which often closes a gap. In that functional the crystal's electrons nearly fill whole bands, so the real one may well be a semiconductor.", "Spin–orbit coupling takes the ground state's density of states at the Fermi level from 1.14 to 2.15 per eV per atom. So large a change may come from a sharp peak, and is then unreliable."]}}